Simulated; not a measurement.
{"formula": "HfTaNb6", "space_group": "Amm2", "property": "orbital make-up of the electronic states", "method": {"name": "r²SCAN, with Löwdin's projections of the states", "program": "our DFT code", "known_error": "In our tests on 61 crystals, our DFT code and VASP agreed within 0.05 eV on a centre and 1 point on a share nine times in ten, but another choice of orbitals often changes a share by 10 to 60% of itself, and typically moves a centre by 0.1 eV, or by 0.3 for an early metal's d and 0.7 for a metal's p."}, "notes": ["Our DFT code projects the states on free atoms' orbitals, made orthogonal by Löwdin's method, and our own script averages over energy, so counts and shares are approximate.", "A shell's centre is the mean energy of the middle 80% of its filled states, over all its element's atoms, and its marks are the means around their 10% and 90% points. Its count includes its share of the bonds, so a formally empty shell has one too.", "Energies are from the Fermi level, and states are counted down to −17 eV. A shell may have gaps between its marks, so its centre is a mean and needn't be a level. Weight in a distant band can pull a mark far out, and the centre too.", "Densities of states are of both spins, and are converged to about 5%, except beside narrow peaks and in dips. Those at the Fermi level are averaged over about 0.1 eV, so beside a steep edge they take in its tail.", "The rest of the states lies in shells that aren't named, such as most elements' outer s, or in no orbital, as between the atoms. Most metals' empty p shells aren't projected on, so their neighbours' counts and shares take in part of that weight.", "These states are calculated without spin–orbit coupling, which would split Hf 5d and Ta 5d."], "values": {"filled_shells": {"Hf 5d": {"electrons_per_atom": 2.9, "centre_eV": -1.7, "lower_mark_eV": -3.3, "upper_mark_eV": -0.3}, "Ta 5d": {"electrons_per_atom": 3.9, "centre_eV": -1.63, "lower_mark_eV": -3.2, "upper_mark_eV": -0.3}, "Nb 4d": {"electrons_per_atom": 4.3, "centre_eV": -1.64, "lower_mark_eV": -3.3, "upper_mark_eV": -0.3}}, "states_at_the_fermi_level_per_eV_per_atom": 1.35, "mean_states_per_eV_per_atom_in_ranges_from_the_fermi_level": {"−1.5 to 0 eV": 1.5, "−0.3 to 0 eV": 1.5, "0 to 0.3 eV": 1.2, "0 to 1.5 eV": 0.71}, "shares_at_the_fermi_level_percent": {"Nb 4d": 64, "Hf 5d": 11, "Ta 5d": 10, "the rest": 15}, "states_at_the_fermi_level_per_eV_per_atom_of_its_element": {"Hf 5d": 1.15, "Ta 5d": 1.11, "Nb 4d": 1.15}}, "structure": {"cell": {"a": 4.627, "b": 6.722, "c": 9.512}, "sites": [["Hf", "2a", 0, 0, 0], ["Ta", "2b", 0.5, 0, 0.2344], ["Nb", "2a", 0, 0, 0.4899], ["Nb", "2b", 0.5, 0, 0.7492], ["Nb", "4d", 0, 0.2448, 0.7438], ["Nb", "4e", 0.5, 0.2334, 0.4927]], "relaxed_in": "r²SCAN", "starting_structure": "a calculated one from the Alexandria database"}, "ground_state": {"method": "r²SCAN", "program": "our DFT code", "energy_above_hull_meV_per_atom": 38, "magnetic_order": "none"}, "notes_on_the_results": {"notes": ["Within 1.5 eV of the Fermi level the density of states, per eV and atom and averaged over about 0.1 eV, is highest (1.94) at −1.30 eV. It stays above half of that from −1.68 to +0.47 eV, which reaches beyond those 1.5 eV. Within 1.5 eV of the Fermi level it is lowest (0.35) at +1.10 eV."]}, "run_times": {"this_property": ["Our DFT code, r²SCAN single point with density of states (8 atoms, 392 k-points, 2,016-point k-mesh for the density of states): 45 s on 16 vCPUs (AMD EPYC)."]}}